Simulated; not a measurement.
{"material": "amorphous Hf₇₄Si₁₈Mg₈ oxide", "nominal_atomic_percent": {"Hf": 25.34, "Mg": 2.74, "O": 65.75, "Si": 6.16}, "how_its_cells_were_made": "The learned potential PET-MAD-S 1.6 cooled 6 melts of about 99 atoms (starting temperature 4100 to 4500 K) at 90 to 99 K/ps, with its pressure corrected to DFT's, to 45% of their starting temperature, and then to 300 K in a few ps. VASP, in r²SCAN+rVV10 without spin, then relaxed each glass's atoms and volume at 0 K. Springs kept the hot anions from pairing. So fast a quench leaves more disorder than a real glass has, and the composition may really crystallise or unmix.", "cell": "Number 2 of 6. One cell's values scatter about the glass's.", "atoms_in_the_cell": {"Hf": 25, "Mg": 3, "O": 65, "Si": 6}, "structure": {"method": "A learned potential's quench, last relaxed in r²SCAN+rVV10 by our DFT code.", "cubic_cell_side_angstrom": 10.713, "positions_angstrom": {"Hf": [[8.54, 9.52, 1.68], [1.79, 10.06, 7.12], [5.89, 5.92, 5.42], [1.25, 4.31, 2.53], [4.19, 5.3, 8.19], [6.37, 0.72, 4.89], [7.81, 8.67, 5.48], [9.24, 2.53, 9.68], [7.51, 7.11, 8.49], [3.58, 1.77, 2.09], [0.25, 9.46, 4.58], [3.3, 9.98, 4.13], [2.39, 6.41, 5.64], [9.13, 1.15, 6.71], [4.95, 8.73, 7.53], [6.46, 4.05, 2.81], [5.7, 6.5, 0.44], [7.03, 0.11, 9.3], [0.38, 0.89, 1.59], [9.53, 4.62, 6.32], [10.5, 7.31, 7.87], [9.09, 6.25, 3.34], [9.39, 6.13, 0.23], [5.35, 2.91, 10.35], [2.0, 2.14, 9.68]], "Mg": [[3.52, 6.76, 2.73], [6.78, 3.23, 7.59], [3.8, 3.34, 5.08]], "O": [[6.81, 9.05, 8.54], [6.58, 8.08, 1.46], [8.8, 3.21, 7.62], [6.81, 7.38, 4.02], [7.32, 10.44, 0.43], [2.4, 4.14, 9.28], [4.94, 4.78, 10.15], [8.36, 10.63, 5.29], [1.69, 8.41, 0.17], [8.79, 0.57, 8.61], [7.1, 1.71, 6.44], [3.87, 1.67, 10.69], [0.5, 5.71, 6.57], [7.1, 9.78, 3.3], [5.22, 0.29, 8.21], [4.2, 6.52, 4.61], [0.61, 9.18, 8.69], [9.89, 2.56, 5.44], [7.85, 5.26, 2.15], [2.82, 6.55, 9.42], [2.19, 5.27, 0.98], [3.54, 9.52, 6.23], [4.56, 8.64, 3.15], [4.5, 1.64, 5.94], [1.18, 8.15, 6.41], [5.62, 4.03, 4.59], [10.6, 10.49, 6.47], [2.33, 0.27, 2.49], [9.5, 8.0, 4.43], [4.02, 7.64, 0.7], [10.49, 5.61, 1.94], [1.95, 5.68, 3.79], [9.33, 4.21, 10.53], [9.53, 1.55, 0.65], [4.71, 2.87, 8.28], [3.86, 6.99, 7.06], [5.55, 2.73, 1.64], [8.03, 5.46, 5.14], [6.5, 7.48, 6.62], [7.04, 2.31, 9.53], [8.01, 2.68, 3.53], [5.4, 7.05, 9.04], [2.74, 1.12, 7.93], [10.07, 10.39, 2.98], [3.45, 9.06, 8.97], [1.42, 0.29, 10.45], [1.67, 2.55, 1.02], [1.88, 8.53, 3.86], [8.93, 5.84, 7.75], [1.76, 0.1, 5.13], [3.18, 4.65, 6.45], [10.09, 4.53, 4.12], [0.41, 6.01, 9.69], [4.73, 0.78, 3.51], [9.06, 7.62, 1.75], [8.95, 8.27, 7.04], [5.97, 9.76, 5.76], [5.18, 5.54, 2.13], [10.2, 9.75, 0.52], [6.0, 5.01, 7.29], [0.03, 2.49, 2.92], [9.23, 7.67, 9.54], [7.44, 6.07, 10.26], [2.94, 3.18, 3.31], [0.28, 2.24, 8.8]], "Si": [[1.85, 5.42, 10.13], [6.13, 8.47, 2.95], [0.73, 9.54, 10.25], [3.09, 8.02, 10.16], [4.31, 1.44, 7.53], [9.56, 2.96, 3.9]]}}, "density": {"method": "The volume that VASP's r²SCAN+rVV10 gave after the learned potential's quench.", "known_error": "It was 4% from the measured density (root mean square) in 45 oxide glasses and dense films.", "g_per_cm3": 7.76}, "thermal_conductivity": {"method": "Calculated by the harmonic theory of Allen and Feldman, in r²SCAN+rVV10 without spin, by our plane-wave PAW DFT code. That relaxed the cell's atoms again at its volume, to 0.003 eV/Å, and found its force constants by perturbation theory, at 500 eV and Γ. They were interpolated to 4×4×4 wavevectors, with the long-ranged forces of the Born charges. A mode's diffusivity sums its couplings to the others by the heat flux, and we gave that sum's delta function a Gaussian's standard deviation of 1.2 meV, which is four spacings of the lower half of the modes. The modes have Bose–Einstein statistics, and the structure is frozen at every temperature. Anharmonicity, the long free paths of sound waves, any electrons' heat and a film's interfaces are left out.", "known_error": "It usually reads low, and it failed its check on films. For about 55 bulk oxide glasses at room temperature, it gave a median 0.8 of the measured value, and 0.65 to 1.1 for eight in ten. About a quarter of those were measured as diffusivities, which we multiplied by our own heat capacities. For 19 oxide and nitride films the median was 0.8 too, but that range was 0.5 to 1.6, and it predicted the changes between one laboratory's films no better than assuming none. In–Zn and In–Ga–Zn oxides read 0.45 to 0.75, and no oxide of Hf or Zr could be checked. Other temperatures are nearly unchecked, and the cold values can be much lower still, as Si₃N₄'s was at 100 K.", "at_300_k_w_per_m_k": 0.725, "along_x_y_and_z_at_300_k_w_per_m_k": [0.782, 0.671, 0.722], "by_temperature_w_per_m_k": {"100 K": 0.351, "150 K": 0.49, "200 K": 0.594, "250 K": 0.67, "300 K": 0.725, "400 K": 0.794, "500 K": 0.834, "600 K": 0.858}}, "dielectric_response": {"method": "Perturbation theory in r²SCAN+rVV10 by our DFT code, on a shifted 2×2×2 mesh, with the ions' part from the harmonic modes at Γ. One soft mode can dominate that part in a cell.", "known_error": "These weren't themselves checked against measurements. In 356 oxide cells both constants were a median 2% above those of a method in VASP, whose static constant erred by about 25% against measured oxides. That one was 1.6 to 1.8 times too high for five of nine films with much La or Zr, and only 0.4 to 0.6 of the four highest measured constants, those of Nb₂O₅, SrTa₂O₆, LaLuO₃ and a bismuth borate.", "electronic_dielectric_constant": 3.85, "static_dielectric_constant": 15.0, "mean_born_charges_e": {"Hf": 4.84, "Mg": 2.24, "O": -2.28, "Si": 3.45}}, "run_times": ["r²SCAN+rVV10 relaxation, perturbation theory with a field and Allen–Feldman sums in our DFT code (99 atoms): 831 s on 16 vCPUs (AMD EPYC)."]}